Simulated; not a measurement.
{"title": "Diffusion of Na through V₂N, by V vacancies", "series": ["Guests in V₂N, on the V site", "Na in conducting nitrides, on a metal's site"], "method": "Plane-wave PAW DFT in our DFT code, in a neutral periodic cell of the ideal crystal, of fixed size, at 0 K, with no zero-point energy or spin–orbit coupling. The learned potential PET-MAD-S 1.6 proposed starting structures, and gives none of the values. r²SCAN relaxed them with quicker settings: a 2×2×2 k-mesh, a smearing of 0.2 eV, coarser grids, larger cores for a host's late metals, and plane waves that fade out around 390 eV. r²SCAN's energies are single points at those structures, on a 6×6×6 mesh (interpolated from a coarser one) with that cutoff at 510 eV and a search for lower electronic and magnetic states, and are extrapolated from a smearing of 0.1 eV to none. PBEsol, RPBE and optB86b-vdW gave single points on the coarse mesh, with spin only where r²SCAN has moments and with those structures stretched to each one's own lattice, and take r²SCAN's correction for the mesh.", "search": "The potential found 24 forms and tried 91 paths between them. r²SCAN then made 18 relaxations, screened the saddles that could matter by single points, and made 14 climbing-image elastic bands, from bent starts. No saddle's vibrations were calculated. The search allows one vacancy, within 5.0 Å of the guest, and at most one host atom on a wrong site, so it leaves out clusters of vacancies. This is diffusion through the perfect lattice, while in a real film grain boundaries are often much faster.", "definitions": "The migration barrier is the highest saddle of the lowest path found on which the guest can travel without end, over the defect's lowest form. The pair has to travel as a whole, so the vacancy must also get round the guest, or leave it and come back. A binding energy is positive where the two attract. The activation energies are the highest saddle over the lone guest on its site, with and without the cost of making the vacancy, and hold at low temperature while few guests are paired. But where a vacancy costs less than the binding energy, most guests on these sites are paired in equilibrium, so the one with equilibrium vacancies counts from the pair, and equals the migration barrier. Clusters aren't allowed for. A guest that prefers another sort of site has to pay that difference too. A removed host atom goes to a reservoir at either of two limits. Each is where the host meets that pure element (body-centred cubic V; N₂ gas) or, if that comes first, where the other element's vacancies cost nothing. Each method has its own limits, which are named as in r²SCAN. These are outer bounds, which ignore antisites, the host's other compounds and any that the guest would form. A relaxation volume is by how much the defect would swell the crystal at a fixed shape (which the bulk modulus also assumes), and directions are on the conventional cell's three axes.", "known_errors": "Against measurements, the main method's activation energies with equilibrium vacancies, taken at a pure element's chemical potential or midway between the two and not at these records' narrower limits, were 51% off on average (2.25 eV, and at worst 101% too high, for Mo in MoSi₂) for 10 cases in TiC, ZrC, NbC, NiAl, MoSi₂, TiSi₂, CoSi₂ and TiN, and 9 were too high. That misses our mark for the values. The other functionals erred alike. The cell's size and the search's limits explain a part. The rest, which wasn't tested, is probably that real samples are off stoichiometry, and diffuse by clusters of defects or along boundaries. So diffusion in a real film may be many decades faster. The barrier wasn't checked apart from the other terms. In tests, a final mesh 1.6 times as dense moved 9 barriers by 0.01 eV on average (0.4% of their size, and 0.03 eV at most), and 21 vacancies' formation energies by 0.03 eV on average (1.4% of their size, and 0.13 eV at most). Cells of twice the size moved 14 barriers by 0.09 eV on average (3.0% of their size, and 0.39 eV at most), and 12 vacancies' formation energies by 0.07 eV on average (2.3% of their size, and 0.29 eV at most). VASP in our DFT code's place moved 7 barriers by 0.01 eV on average (0.3% of their size, and 0.02 eV at most), and 4 vacancies' formation energies by 0.01 eV on average (0.3% of their size, and 0.02 eV at most). The search can miss a lower path or form. Of 53 routes that a test searched again, twice as hard and with other potentials, 4 ended with a saddle or a resting form over 0.1 eV lower, and 2 with one that much higher, by up to 23% of the barrier. Binding energies are less sure in proportion. The denser mesh moved 7 of them by 0.03 eV on average (9% of their size, and 0.06 eV at most), and the larger cells moved 10 by 0.04 eV (10%, and 0.14 eV at most).", "host": {"name": "V₂N", "structure": "ε-Fe₂N type, a hexagonal metal with half its octahedral holes filled", "space_group": "P-31m (162)", "r²SCAN lattice constants, Å": [4.876, 4.876, 4.515], "r²SCAN bulk modulus, GPa": 287, "supercell": "108 sites, at least 10.75 Å from their images", "formation energy, eV per atom": {"r²SCAN": -1.1, "PBEsol": -1.12, "RPBE": -0.85, "optB86b-vdW": -1.1}, "r²SCAN mean Bader charges, e": {"V": 0.89, "N": -1.79}, "r²SCAN chemical potentials, in eV from the pure elements'": {"V-rich": {"V": 0.0, "N": -3.29}, "N-rich": {"V": -1.64, "N": 0.0}}}, "values": {"migration barrier, eV": {"r²SCAN": 3.21, "PBEsol": 3.32, "RPBE": 3.12, "optB86b-vdW": 3.18}, "vacancy's formation energy, eV": {"against pure V": {"r²SCAN": 2.77, "PBEsol": 3.0, "RPBE": 2.48, "optB86b-vdW": 2.88}, "V-rich": {"r²SCAN": 2.77, "PBEsol": 3.0, "RPBE": 2.48, "optB86b-vdW": 2.88}, "N-rich": {"r²SCAN": 1.13, "PBEsol": 1.31, "RPBE": 1.21, "optB86b-vdW": 1.23}}, "activation energy with equilibrium vacancies, eV": {"V-rich": {"r²SCAN": 5.1, "PBEsol": 5.42, "RPBE": 4.74, "optB86b-vdW": 5.18}, "N-rich": {"r²SCAN": 3.45, "PBEsol": 3.74, "RPBE": 3.47, "optB86b-vdW": 3.53}}, "binding energy of the lowest pair, eV": {"r²SCAN": 0.88, "PBEsol": 0.9, "RPBE": 0.86, "optB86b-vdW": 0.88}, "activation energy at a fixed concentration of vacancies, eV": {"r²SCAN": 2.33, "PBEsol": 2.42, "RPBE": 2.26, "optB86b-vdW": 2.3}, "r²SCAN binding energy of a pair 4.51 Å apart, partly with the quicker settings, eV": 0.0, "the path's highest hop that moves the guest": {"in which": "the guest moves 2.47 Å", "its top over the lowest pair, eV": {"r²SCAN": 1.6, "PBEsol": 1.62, "RPBE": 1.49, "optB86b-vdW": 1.57}}, "directions": "That barrier is for travel in all three dimensions.", "agreement": "r²SCAN, PBEsol, RPBE and optB86b-vdW put the migration barrier from 3.12 to 3.32 eV, a spread of 6% of r²SCAN's value."}, "rates": {"about": "Each is log₁₀ of a rate in s⁻¹, as ν exp(−E/kT) with that functional's energy. ν is 5.4 THz, the frequency in a sine-shaped well of the limiting hop's r²SCAN height, length and mass. That leaves out the entropy and the number of equivalent hops, which can add two or more decades, and an error of 0.1 eV is 0.75 decades at 400 °C.", "one pair's passages over the highest saddle": {"100 °C": {"r²SCAN": -30.6, "PBEsol": -32.1, "RPBE": -29.4, "optB86b-vdW": -30.2}, "400 °C": {"r²SCAN": -11.3, "PBEsol": -12.1, "RPBE": -10.6, "optB86b-vdW": -11.1}, "800 °C": {"r²SCAN": -2.3, "PBEsol": -2.8, "RPBE": -1.9, "optB86b-vdW": -2.2}}}, "the lowest form, in r²SCAN": {"form": "The guest lies off the sites, 0.77 Å from the nearest. Empty sites: V (0.8 Å from the guest), V (2.0 Å from the guest).", "guest's nearest atoms' distances, Å": {"N": [2.2, 2.28, 2.28, 2.7], "V": [2.58, 2.58, 2.63, 2.63]}, "guest's Bader charge, e": 0.78, "guest's Bader volume, Å³": 6.8, "guest's moment, μB": 0.0, "relaxation volume, Å³": -0.4, "atoms around the guest (x y z from it, Å)": "N -1.06 1.84 0.59; N -1.06 -1.02 -1.74; N 1.41 0.41 -1.74; V 2.29 -1.00 -0.64; V -0.28 -2.48 -0.64; V -1.96 0.46 1.69; V 0.58 1.92 1.69; N 1.33 -2.30 0.47; V -2.68 -1.00 -0.62; V 2.21 1.82 -0.62; V 0.55 -0.96 -2.86; N -1.07 -0.95 2.73; N 1.36 0.45 2.73; V -2.69 1.83 -0.55; V -0.24 3.24 -0.55; V -1.87 -2.33 1.62; V 2.95 0.45 1.62; V -1.87 0.36 -2.89; V 0.62 1.80 -2.89"}, "the highest saddle, in r²SCAN": {"on a hop in which": "an atom of V moves 2.79 Å", "that atom's nearest atoms' distances, Å": {"N": [1.96, 2.19, 2.27, 2.35, 2.49], "V": [2.41, 2.42]}, "guest's nearest atoms' distances, Å": {"N": [2.1, 2.12, 2.18]}, "guest's Bader charge, e": 0.77, "guest's Bader volume, Å³": 6.4, "guest's moment, μB": 0.0, "relaxation volume, Å³": 2.4, "atoms around the guest (x y z from it, Å)": "N -0.75 1.58 1.16; N -0.83 -1.46 -1.31; N 1.81 0.10 -1.22; V 0.07 -2.74 -0.09; V -1.45 0.19 2.34; V -1.49 0.05 -2.39; V 0.94 -1.31 -2.32; V 0.97 1.52 2.18; V 0.99 -1.36 2.31; V -2.37 1.63 0.04; V 2.61 -1.26 -0.06; V 1.02 1.49 -2.35; V 0.15 2.96 0.03; V 2.57 1.50 -0.04; N -3.02 0.22 -1.14; N 1.73 -2.67 1.05"}, "path": {"about": "Energies here are r²SCAN's with the quicker settings, over form A, which is the lowest with the final ones. These hops can be repeated without end, and each round advances the guest by 4.51 Å along [0 0 1] on average.", "forms": {"A": {"energy, eV": 0.0, "form": "The guest lies off the sites, 0.77 Å from the nearest. Empty sites: V (0.8 Å from the guest), V (2.0 Å from the guest)."}, "B": {"energy, eV": 0.94, "form": "The guest is on a site of V, 0.07 Å from its centre. Empty site: V (4.8 Å from the guest)."}, "C": {"energy, eV": 0.8, "form": "The guest is on a site of V, 0.23 Å from its centre. Empty site: V (2.6 Å from the guest)."}, "D": {"energy, eV": 0.79, "form": "The guest is on a site of V, 0.15 Å from its centre. Empty site: V (2.7 Å from the guest)."}, "E": {"energy, eV": 0.95, "form": "The guest is on a site of V, 0.04 Å from its centre. Empty site: V (4.9 Å from the guest)."}, "F": {"energy, eV": 0.91, "form": "The guest is on a site of V, 0.14 Å from its centre. Empty site: V (2.7 Å from the guest)."}}, "hops": [{"from": "A", "to": "B", "in which": "an atom of V moves 2.71 Å", "top, eV": 3.05}, {"from": "B", "to": "C", "in which": "an atom of V moves 2.63 Å", "top, eV": 2.9}, {"from": "C", "to": "D", "in which": "the guest moves 2.47 Å", "top, eV": 1.59}, {"from": "D", "to": "E", "in which": "an atom of V moves 2.79 Å", "top, eV": 3.23}, {"from": "E", "to": "F", "in which": "an atom of V moves 2.7 Å", "top, eV": 3.2}, {"from": "F", "to": "F", "in which": "the guest moves 2.56 Å", "top, eV": 1.18}, {"from": "F", "to": "E", "in which": "an atom of V moves 2.7 Å", "top, eV": 3.2}, {"from": "E", "to": "D", "in which": "an atom of V moves 2.79 Å", "top, eV": 3.23}, {"from": "D", "to": "C", "in which": "the guest moves 2.47 Å", "top, eV": 1.59}, {"from": "C", "to": "B", "in which": "an atom of V moves 2.63 Å", "top, eV": 2.9}, {"from": "B", "to": "A", "in which": "an atom of V moves 2.71 Å", "top, eV": 3.05}, {"from": "A", "to": "A", "in which": "the guest moves 1.19 Å", "top, eV": 0.03}]}, "run_times": ["r²SCAN relaxation of the perfect supercell, in our DFT code (108 atoms): 55 s on 16 vCPUs (AMD EPYC).", "r²SCAN single points at the full cutoff, on the fine mesh with a search for lower electronic states, and on the coarse mesh, in our DFT code, 2 runs (107 to 108 atoms): 657 to 684 s each on 16 vCPUs (AMD EPYC).", "single points in PBEsol, RPBE, optB86b-vdW, in our DFT code, 2 runs (107 to 108 atoms): 103 to 105 s each on 8 vCPUs (AMD EPYC).", "relaxations of a reference crystal or molecule in each functional, in our DFT code, 8 runs (1 to 9 atoms): 7 to 49 s each on 8 vCPUs (AMD EPYC).", "a search for forms and paths with the learned potential PET-MAD-S 1.6, which only proposes structures (107 atoms): 487 s on 8 vCPUs (Intel Xeon).", "a stretch of the search for the lowest path, which is many r²SCAN relaxations and elastic bands, in our DFT code (107 atoms): 242 s on one H100.", "r²SCAN single points at the full cutoff, on the fine mesh with a search for lower electronic states, and on the coarse mesh, in our DFT code, 6 runs (107 to 108 atoms): 36 to 42 s each on one H100.", "single points in PBEsol, RPBE, optB86b-vdW, in our DFT code, 2 runs (107 to 108 atoms): 12 to 102 s each on one H100.", "a search for single sites' forms with the learned potential PET-MAD-S 1.6, which only proposes structures, 2 runs (107 to 108 atoms): 96 to 533 s each on 4 vCPUs (AMD EPYC).", "r²SCAN relaxations of one site, in our DFT code, 2 runs (107 to 108 atoms): 74 to 436 s each on 8 vCPUs (AMD EPYC, AMD EPYC 9755)."]}